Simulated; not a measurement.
{"formula": "Tl2Ce2NpS6", "space_group": "C2/m", "property": "relaxed structure and formation energy", "method": {"name": "r²SCAN+rVV10", "program": "dft", "known_error": "On compounds of Pa to Cm in our tests, with or without rVV10, it missed over 50 measured formation enthalpies by 0.07 to 0.08 eV per atom and 147 volumes by 2.2% on average."}, "notes": ["A learned potential took the relaxation's first steps, and DFT finished it. No distortion of lower symmetry was looked for, except any that an order of spins or orbitals brings, so the crystal may be unstable against one.", "The values with spin–orbit coupling rest on a further run, with no atom moved and the spins started along c. All the others leave it out. With Pa to Cm we haven't tested the coupling's effect on the formation energy against measurement, and it can differ much between functionals and between programs.", "The hull is built from a list of measured and predicted phases of these elements, in the same method. Most of those were relaxed by a learned potential and then loosely by DFT, which in a few left the potential's cell as it was.", "In our tests the cohesive energies of Th to Cm missed by up to 1 eV per atom.", "Without spin–orbit coupling, which lowers free atoms of Tl, Pb, Bi and Po, the cohesive energy is too high.", "A label such as S1 counts that element's sites, in the structure's order.", "The formation energy is relative to hcp Tl, fcc Ce, α-Np and orthorhombic S₈.", "Our list of phases has no other structure of this formula, so none was compared.", "r²SCAN leaves the 4f electron of trivalent Ce at the Fermi level, which can make an insulator a metal. A partly filled 4f shell has several states in r²SCAN, and a calculation can end in one that is up to 0.1 eV per atom above the lowest.", "A partly filled 5f shell has several states in r²SCAN, and a calculation can end in one that is up to 0.1 eV per atom above the lowest, with another gap and another ranking of the magnetic orders.", "The moments on neptunium are the spins alone, without the orbital moment, which opposes the spin and is usually as large or larger. The real moments on neptunium, and their order, may be quite different, or they may vanish.", "Neptunium has no stable isotope, so this crystal is radioactive.", "Its two gaps alone don't show whether spin–orbit coupling has inverted the bands.", "r²SCAN+rVV10 can choose the wrong magnetic order, or give one to a crystal that really has none.", "The moment on Ce is the spin alone, without the orbital moment, which opposes the spin and is usually larger."], "structure": {"cell": {"a": 7.182, "b": 12.383, "c": 7.723, "beta": 108.33}, "sites": [["Tl", "4g", 0, 0.1698, 0], ["Ce", "4h", 0, 0.3342, 0.5], ["Np", "2c", 0, 0, 0.5], ["S", "4i", 0.247, 0, 0.2974], ["S", "8j", 0.2261, 0.1609, 0.6988]], "relaxed_in": "r²SCAN+rVV10", "before_relaxation": {"source": "a calculated one from the Alexandria database", "space_group": "C2/m", "cell": {"a": 7.146, "b": 12.333, "c": 7.852, "beta": 107.64}, "sites": [["Tl", "4g", 0, 0.1678, 0], ["Ce", "4h", 0, 0.3342, 0.5], ["Np", "2c", 0, 0, 0.5], ["S", "4i", 0.2578, 0, 0.3047], ["S", "8j", 0.2268, 0.165, 0.6933]]}}, "values": {"formation_energy_eV_per_atom": -1.692, "energy_above_hull_meV_per_atom": 69, "cohesive_energy_eV_per_atom": 5.04, "band_gap_eV": 0.15, "gap_is_direct": false, "least_direct_gap_eV": 0.19, "density_g_per_cm3": 5.7, "volume_Å3_per_atom": 29.63, "magnetic_order": "ferromagnetic", "kind_of_order_is_decided_in_this_method": true, "net_moment_μB_per_formula_unit": 5.0, "formation_energy_with_spin_orbit_eV_per_atom": -1.659, "band_gap_with_spin_orbit_eV": 0.1, "dimensions_of_bonding": 3, "is_polar": false, "nearest_neighbours_Å": {"Np–S": 2.71, "Ce–S": 2.83, "Tl–S": 3.21}, "neighbours": {"Tl": "6 S (2 at 3.21, 2 at 3.23 and 2 at 3.29 Å) [TlS₆ octahedron, angles 76 to 102°]", "Ce": "6 S (2 at 2.83, 2 at 2.85 and 2 at 2.86 Å) [CeS₆ octahedron, angles 81 to 97°]", "Np": "6 S (2 at 2.71 and 4 at 2.72 Å) [NpS₆ octahedron, angles 86 to 94°]", "S1": "1 Np at 2.71 Å, 2 Ce at 2.86 Å and 2 Tl at 3.21 Å", "S2": "1 Np at 2.72 Å, 2 Ce at 2.83 and 2.85 Å and 2 Tl at 3.23 and 3.29 Å"}, "lowest_mixture_of_other_formulas": [{"formula": "Ce2NpS5", "space_group": "Pnma", "share_of_atoms": 0.485, "formation_energy_eV_per_atom": -2.255, "structure_is_by_analogy": true}, {"formula": "Tl4NpS4", "space_group": "C2/m", "share_of_atoms": 0.273, "formation_energy_eV_per_atom": -0.96, "structure_is_from": "Alexandria"}, {"formula": "TlCeS2", "space_group": "R-3m", "share_of_atoms": 0.242, "formation_energy_eV_per_atom": -1.677, "structure_is_by_analogy": true}], "energy_above_that_mixture_meV_per_atom": 69}, "notes_on_the_results": {"notes": ["Through its 6 S, Tl shares edges with 3 Tl, 4 Ce and 2 Np, and corners with 4 Ce and 2 Np. Through its 6 S, Ce shares edges with 4 Tl, 3 Ce and 3 Np, and corners with 4 Tl. Through its 6 S, Np shares edges with 4 Tl and 6 Ce, and corners with 4 Tl.", "The band gap is indirect, from the zone-boundary point k = (0, 0, 0.5) to the zone-boundary point k = (0, 1, 0.5). Both edges of the gap belong to the majority spin. The least direct gap within one spin lies at a point near k = (0.02, 0.37, −0.47). r²SCAN puts the filled 5f levels of neptunium too high and the empty ones too low, so the real gap may be much wider than r²SCAN's. Here k is in the reciprocal axes of the conventional cell."]}, "run_times": {"relaxation_and_ground_state": ["The learned potential PET-OMat, first guess at the structure, which DFT may not use (11 atoms): 6 s on 4 vCPUs (AMD EPYC).", "r²SCAN+rVV10 single point, 2 runs (11 atoms): 89 s (63 k-points, light settings) and 2.7 min (30 k-points, spin-polarised) on 4 vCPUs (Intel Xeon).", "r²SCAN+rVV10 single point, 14 runs (spin-polarised): from 34 s (11 atoms, 63 k-points, light settings) to 4.2 min (11 atoms, 192 k-points) on 16 vCPUs, summing to 23 min.", "r²SCAN+rVV10 relaxation, 5 runs (spin-polarised): from 3.7 min (11 atoms, 192 k-points, 2 steps) to 14 min (44 atoms, 48 k-points, 4 steps) on 16 vCPUs (Intel Xeon), summing to 40 min.", "r²SCAN+rVV10 single point with band energies, 3 runs (11 atoms, spin-polarised): from 58 s (36 k-points, bands at 15 k-points) to 3.6 min (192 k-points, bands at 45 k-points) on 16 vCPUs (Intel Xeon), summing to 8.0 min.", "r²SCAN+rVV10+SOC single point with band energies, 2 runs (11 atoms, 36 k-points): 5.4 min (bands at 15 k-points) and 9.0 min (with a search for the band edges over many further k-points) on 16 vCPUs (Intel Xeon).", "Together these used 23 vCPU-hours."]}}